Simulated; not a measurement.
{"formula": "Ca3Ni6Pd2Pt", "space_group": "R-3m", "property": "orbital make-up of the electronic states", "method": {"name": "r²SCAN, with Löwdin's projections of the states", "program": "our DFT code", "known_error": "In our tests on 61 crystals, our DFT code and VASP agreed within 0.05 eV on a centre and 1 point on a share nine times in ten, but another choice of orbitals often changes a share by 10 to 60% of itself, and typically moves a centre by 0.1 eV, or by 0.3 for an early metal's d and 0.7 for a metal's p."}, "notes": ["Our DFT code projects the states on free atoms' orbitals, made orthogonal by Löwdin's method, and our own script averages over energy, so counts and shares are approximate.", "A shell's centre is the mean energy of the middle 80% of its filled states, over all its element's atoms, and its marks are the means around their 10% and 90% points. Its count includes its share of the bonds, so a formally empty shell has one too.", "Energies are from the Fermi level, and states are counted down to −12 eV. A shell may have gaps between its marks, so its centre is a mean and needn't be a level. Weight in a distant band can pull a mark far out, and the centre too.", "Densities of states are of both spins, and are converged to about 5%, except beside narrow peaks and in dips. Those at the Fermi level are averaged over about 0.1 eV, so beside a steep edge they take in its tail.", "The rest of the states lies in shells that aren't named, such as most elements' outer s, or in no orbital, as between the atoms. Most metals' empty p shells aren't projected on, so their neighbours' counts and shares take in part of that weight.", "The empty d shell of Ca is projected on for the shares, and not for the counts.", "The d shell of Ca is wide enough to take in part of the neighbours' states, so its weight at the Fermi level can be too high.", "These states are calculated without spin–orbit coupling, which would split Pt 5d.", "The remaining notes are on the crystal's structure and ground state.", "r²SCAN can give a metal moments that are too large, or that the real one lacks, and can choose the wrong order."], "caution": "The crystal's structure or ground state is in some doubt; see the notes after the results.", "structure": {"cell": {"a": 5.029, "c": 25.504}, "sites": [["Ca", "3a", 0, 0, 0], ["Ca", "6c", 0, 0, 0.1395], ["Ni", "18h", 0.1656, 0.8344, 0.2504], ["Pd", "6c", 0, 0, 0.3325], ["Pt", "3b", 0, 0, 0.5]], "relaxed_in": "r²SCAN", "starting_structure": "a calculated one from the Open Quantum Materials Database"}, "values": {"filled_shells": {"Ni 3d": {"electrons_per_atom": 8.9, "centre_eV": -1.63, "lower_mark_eV": -3.3, "upper_mark_eV": -0.6}, "Pd 4d": {"electrons_per_atom": 9.5, "centre_eV": -3.09, "lower_mark_eV": -4.4, "upper_mark_eV": -1.0}, "Pt 5d": {"electrons_per_atom": 9.2, "centre_eV": -3.57, "lower_mark_eV": -4.6, "upper_mark_eV": -1.4}}, "states_at_the_fermi_level_per_eV_per_atom": 0.57, "mean_states_per_eV_per_atom_in_ranges_from_the_fermi_level": {"−1.5 to 0 eV": 1.88, "−0.3 to 0 eV": 0.77, "0 to 0.3 eV": 0.56, "0 to 1.5 eV": 0.47}, "shares_at_the_fermi_level_percent": {"Ni 3d": 67, "Pd 4d": 7, "Ca 3d": 6, "Pt 5d": 3, "the rest": 17}, "states_at_the_fermi_level_per_eV_per_atom_of_its_element": {"Ca 3d": 0.13, "Ni 3d": 0.76, "Pd 4d": 0.25, "Pt 5d": 0.2}}, "ground_state": {"method": "r²SCAN", "program": "our DFT code", "energy_above_hull_meV_per_atom": 55, "magnetic_order": "ferromagnetic", "kind_of_order_is_decided_in_this_method": false}, "notes_on_the_results": {"notes": ["Within 1.5 eV of the Fermi level the density of states, per eV and atom and averaged over about 0.1 eV, is highest (3.06) at −1.10 eV. It stays above half of that from −2.18 to −0.53 eV, which reaches beyond those 1.5 eV. Within 1.5 eV of the Fermi level it is lowest (0.31) at +1.05 eV.", "The remaining notes are on the crystal's structure and ground state.", "The magnetic order is undecided, since the lowest states are too close to rank with confidence."]}, "run_times": {"this_property": ["Our DFT code, r²SCAN single point with density of states, 2 runs (12 atoms, 8×8×8 k-mesh, 15×15×15 k-mesh for the density of states, spin-polarised): 53 s to 3.4 min each on 16 vCPUs.", "Of these, the runs added for the analysis of the shells (methods run: r²SCAN) used 54 vCPU-minutes.", "Of these, the runs added for the analysis of the Fermi level (methods run: r²SCAN) used 14 vCPU-minutes.", "A calculation may also rest on runs that weren't added for it."]}}